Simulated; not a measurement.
{"formula": "Sc2Co3Zn", "space_group": "P6_3/mmc", "property": "plasma frequency and Fermi velocity", "method": {"name": "r²SCAN", "program": "The DFT code and BoltzTraP2 26.3.1", "known_error": "In our tests on 28 metals, its plasma frequencies missed the measured ones by 13% in the median and were mostly too high, most of all in the magnets Fe and FeSn, at 1.7 and 2.6 times the measured."}, "notes": ["BoltzTraP2 interpolated the bands from 4176 irreducible k-points. The sums over the Fermi surface are at 300 K, without spin–orbit coupling. The plasma frequency is Drude's, unscreened. All electrons are taken to have one mean free path λ, which isn't calculated. Correlations that make electrons heavier are left out.", "These are the figures of the magnetic order that is given, and can change much with that order.", "The remaining notes are on the crystal's structure and ground state.", "r²SCAN can give a metal moments that are too large, or that the real one lacks, and can choose the wrong order."], "structure": {"cell": {"a": 4.903, "c": 8.301}, "sites": [["Sc", "4f", "1/3", "2/3", 0.0708], ["Co", "6h", 0.8289, 0.6578, 0.25], ["Zn", "2a", 0, 0, 0]], "relaxed_in": "r²SCAN", "starting_structure": "a calculated one from the Alexandria database"}, "values": {"plasma_frequency_eV": 3.16, "rms_fermi_velocity_1e5_m_per_s": 3.27, "resistivity_times_mean_free_path_1e-16_ohm_m2": 17.3, "lowest_plasma_frequency_eV": 2.86, "highest_plasma_frequency_eV": 3.71, "resistivity_times_mean_free_path_along_best_axis_1e-16_ohm_m2": 13.2, "resistivity_times_mean_free_path_along_worst_axis_1e-16_ohm_m2": 20.4, "spin_polarisation_of_current_percent": 44}, "ground_state": {"method": "r²SCAN", "program": "dft", "energy_above_hull_meV_per_atom": 0, "magnetic_order": "ferromagnetic"}, "notes_on_the_results": {"notes": ["The plasma frequency is 2.86 eV in the ab plane and 3.71 along c, with a root mean square of 3.16.", "The resistivity times λ is 20.4 × 10⁻¹⁶ Ω m² in the ab plane and 13.2 along c, with a harmonic mean of 17.3.", "The mean plasma frequency is 2.68 eV for the majority spin and 1.68 eV for the minority spin, which add in squares. In these sums the two spins have 0.28 and 0.24 states per eV and atom, with root-mean-square velocities of 3.78 and 2.54 × 10⁵ m/s. With one relaxation time, the current's spin polarisation is 44%, in favour of the majority spin."]}, "run_times": {"this_property": ["r²SCAN single point with band energies, 23 runs (12 atoms, 600 k-points, spin-polarised): from 18 s (bands at 120 k-points) to 42 s (bands at 464 k-points) on 16 vCPUs (AMD EPYC), summing to 12 min.", "BoltzTraP2, band interpolation and Boltzmann transport, 5 runs (12 atoms, 24 bands): from 12 s (120 irreducible k-points) to 51 s (1,596 irreducible k-points) on 4 vCPUs (AMD EPYC), summing to 1.9 min.", "BoltzTraP2, band interpolation and Boltzmann transport (12 atoms, 24 bands, 4,176 irreducible k-points): 2.5 min on 32 vCPUs (AMD EPYC).", "Together these used 4.7 vCPU-hours."]}}